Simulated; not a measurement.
{"formula": "AgCd2(BO3)2", "space_group": "P-1", "property": "band gap", "method": {"name": "HSE06, without phonons or spin–orbit coupling", "program": "our DFT code", "known_error": "We have no test on such magnets, and in our tests on 44 magnetic insulators of 3d metals HSE06 missed the measured gap by 0.7 eV on average."}, "notes": ["Whether the gap is direct is judged in the zone of the magnetic cell, which is twice as large as the crystal's primitive cell and folds its bands.", "The remaining notes are on the crystal's structure and ground state.", "r²SCAN can choose the wrong magnetic order, or give one to a crystal that really has none."], "values": {"band_gap_eV": 1.94, "gap_type": "indirect", "least_direct_gap_eV": 2.08, "sizes_of_the_largest_moments_within_atomic_spheres_μB": {"Ag": 0.49}}, "structure": {"cell": {"a": 4.824, "b": 5.493, "c": 5.985, "alpha": 96.72, "beta": 111.96, "gamma": 111.88}, "sites": [["Ag", "1a", 0, 0, 0], ["Cd", "2i", 0.4282, 0.6579, 0.2637], ["B", "2i", 0.2801, 0.7339, 0.7485], ["O", "2i", 0.1313, 0.5164, 0.8222], ["O", "2i", 0.2212, 0.9594, 0.7566], ["O", "2i", 0.4758, 0.2657, 0.3256]], "relaxed_in": "r²SCAN", "starting_structure": "a calculated one from the Alexandria database"}, "ground_state": {"method": "r²SCAN", "program": "our DFT code", "energy_above_hull_meV_per_atom": 50, "band_gap_eV": 0.71, "magnetic_order": "antiferromagnetic"}, "repeats": [{"of": "relaxation and ground state", "report": ["VASP relaxed AgCd₂(BO₃)₂ again in r²SCAN, from our DFT code's structure but with its own starting spins, with VASP's own PAW files and energies of the elements. Our DFT code's values are in brackets.", "It has space group P-1, with a = 4.825 Å (4.824 Å), b = 5.491 Å (5.493 Å), c = 5.983 Å (5.985 Å), α = 96.72° (96.72°), β = 111.92° (111.96°), γ = 111.88° (111.88°), and no atom shifted by more than 0.003 Å within the cell.", "Formation energy: −1.659 eV per atom (−1.660).", "Volume: 11.85 Å³ per atom (11.84).", "Gap in HSE06: 1.56 eV (1.94).", "Gap in r²SCAN: 0.38 eV (0.71).", "Net moment: 1.00 μB per formula unit (0.00).", "Largest site moment: 0.44 μB (0.43).", "Magnetism: undecided, since the lowest states are too close to rank with confidence. One has opposed spins and no net moment, and the results here are for another, which is ferromagnetic, with a net moment of 1.00 μB per formula unit (μ₀M = 0.089 T). The moments within atomic spheres, whose radii are about 0.4 of each atom's shortest bond and so grow with it, are Ag 0.44, O2 0.10, O3 0.10 μB.", "No state is clearly lower than this one, of those found from nine collinear starts. On the structure relaxed from parallel spins, rougher runs with fewer k-points give the states these energies in meV per Ag, by the share of Ag–Ag pairs that are opposed: none at 4.83 Å, none at 5.49 Å and all at 5.98 Å, −6.5; all at 4.83 Å, none at 5.49 Å and all at 5.98 Å, −2.9; none at 4.83 Å, all at 5.49 Å and none at 5.98 Å, −2.6; none at 4.83 Å, all at 5.49 Å and all at 5.98 Å, −0.8; parallel, 0. With the full k-points, and relaxed only where that promised a gain, the best other state lies 5.3 meV per Ag lower. That is within these runs' error, and here parallel spins are shown. The gap depends on the order: in r²SCAN and on the same k-points, the other state, with opposed spins and no net moment, has a gap that is 0.32 eV wider. The list leaves out further states, from −0.4 up."], "run_times": {"this_calculation": ["The learned potential PET-OMat, finite-difference Hessian to precondition DFT's relaxation (11 atoms): 16 s on 4 vCPUs (AMD EPYC)."]}}, {"of": "a hybrid functional", "report": ["VASP repeated HSE06 on the ground state's structure, at the same band edges, and found a gap of 1.95 eV. It ran on a coarse k-mesh. Its gap is corrected by the change in our DFT code's from that mesh to a finer one, which is under 0.01 eV and is included in that figure.", "Moments in HSE06: Ag 0.49 (0.43 before) μB, with a net moment of 0.00 μB per formula unit."], "run_times": {"this_calculation": ["Our DFT code, HSE06 single point with band energies (22 atoms, 4 k-points, bands at 3 k-points, spin-polarised): 20 s on 16 vCPUs (Intel Xeon)."]}}], "run_times": {"this_property": ["Our DFT code, HSE06 single point with band energies (22 atoms, 32 k-points, bands at 5 k-points, spin-polarised): 50 s on 16 vCPUs (Intel Xeon)."]}}